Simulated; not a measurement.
{"formula": "TiVWAl", "space_group": "F-43m", "property": "optical response and colour of a metal", "method": {"name": "r²SCAN", "program": "dft", "known_error": "In our tests on 21 metals, its reflectance near 633 nm missed the measured one by 4 percentage points in the median, but by 19 to 28 in copper, TiN and AuAl₂, and in an earlier test by 38 in VN."}, "notes": ["The spectrum is that of independent particles, without local fields or spin–orbit coupling. The free electrons' damping isn't calculated, but taken as 0.1 eV. The transitions between bands are smeared by 0.1 eV, and their lifetimes, which would smooth peaks and dips, are left out.", "A reflectance is a flat surface's at normal incidence, and the colour is that of its mirror reflection in daylight. They and ε are means over polarisations. The film is free-standing and has that mean ε, and the sunlight is AM1.5G. The sphere is far smaller than the wavelength, and a value for a range is a mean over photon energy. The dip is the lowest clear local minimum from 390 to 750 nm, and its place is only rough.", "These are the figures of the magnetic order that is given, and can change much with that order. The plasma energy and colour can be far off if the moments are false.", "The lowest plasmon is taken as the first energy at which ε₁ rises through zero with an ε₂ under 2, or under 5 if that zero is sharp. The strongest peak of energy loss can lie far higher. Over 8 eV ε₁ often grazes zero, so the plasmon can be many eV wide, and another zero could have counted. Its energy hasn't been tested against measurement.", "The remaining notes are on the crystal's structure and ground state.", "r²SCAN can give a metal moments that are too large, or that the real one lacks, and can choose the wrong order."], "structure": {"cell": {"a": 6.235}, "sites": [["Ti", "4a", 0, 0, 0], ["V", "4b", 0.5, 0.5, 0.5], ["W", "4c", 0.25, 0.25, 0.25], ["Al", "4d", 0.75, 0.75, 0.75]], "relaxed_in": "r²SCAN", "starting_structure": "a calculated one from the Alexandria database"}, "values": {"unscreened_plasma_energy_of_free_electrons_eV": 2.24, "lowest_plasmon_eV": 17.63, "interband_onset_eV": null, "reflectance_percent": {"450 nm": 51, "550 nm": 51, "633 nm": 55, "650 nm": 55}, "permittivity_at_633_nm": {"ε1": 3.7, "ε2": 25}, "dip_in_reflectance": {"wavelength_nm": 560, "reflectance_percent": 50}, "interband_ε2": {"0.5 eV": 41, "0.75 eV": 52, "1 eV": 46, "1.25 eV": 37, "1.5 eV": 35, "2 eV": 24, "3 eV": 20, "5 eV": 11}, "colour_CIELAB": {"L*": 77, "a*": 0, "b*": 1, "C*": 1}, "sunlight_absorbed_by_an_opaque_piece_percent": 43, "daylight_through_a_10_nm_film_percent": 20, "absorption_of_a_small_sphere_in_water_um2_per_um3": {"400 to 700 nm": 10, "700 to 1350 nm": 3.6}, "mean_interband_ε2_from_800_to_2500_nm": 43}, "ground_state": {"method": "r²SCAN", "program": "dft", "energy_above_hull_meV_per_atom": 40, "magnetic_order": "ferrimagnetic"}, "notes_on_the_results": {"notes": ["The mean ε₁ first rises through zero at 0.24 eV, but with an ε₂ of 50 that is too damped to count as a plasmon. The lowest zero that is sharp, or has little loss, is the plasmon at 17.63 eV.", "Up to 8 eV, the mean ε₂ of the transitions between bands has local peaks of 52 at 0.8 eV and 6.9 at 7.1 eV. It is already over 1 at 0.3 eV, the lowest energy that is looked at, so no onset is given. A clear window, in which it stays under 1 just above the plasmon, is looked for only where the plasmon lies under 5 eV.", "The absorption of a small sphere of it in water has no strong, clear peak between 0.5 and 5 eV, but rises to 49 μm² per μm³ by 5 eV. The sphere's plasmon needs ε₁ near −3.5 and a small ε₂."]}, "run_times": {"this_property": ["r²SCAN single point with independent-particle optics (4 atoms, 15×15×15 k-mesh, 57 bands, k·p interpolation between the k-points, spin-polarised): 69 s on 4 vCPUs (Intel Xeon)."]}}